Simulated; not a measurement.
{"formula": "Cs2RbPuBr6", "space_group": "P2_1/c", "property": "magnetic ground state among collinear orders", "method": {"name": "r²SCAN+U (U = 1 eV on Pu)", "program": "dft", "known_error": "Our tests don't give its error for the magnetic order of a compound of Np or Pu, and it can choose the wrong order, or give one to a crystal that really has none."}, "notes": ["The moments are spins alone, and a site's is that within a sphere whose radius is about 0.4 of its atom's shortest bond.", "The values with spin–orbit coupling rest on a further run, with no atom moved and the spins started along c. All the others leave it out. A small change in an actinide's spin doesn't show that the coupling matters little.", "The moments on plutonium are the spins alone, without the orbital moment, which opposes the spin and is usually as large or larger. The real moments on plutonium, and their order, may be quite different, or they may vanish. With five 5f electrons plutonium's real moment is about 1 μB at most, and with six it is zero, so a larger spin here doesn't mean a larger real moment.", "With spin–orbit coupling a gap in r²SCAN+U is usually too narrow, so it needn't be nearer the real one than the gap without."], "caution": "Some of these results are doubtful; see the notes after them.", "structure": {"cell": {"a": 8.231, "b": 8.819, "c": 14.587, "beta": 124.96}, "sites": [["Cs", "4e", 0.2757, 0.0729, 0.75], ["Rb", "2a", 0, 0, 0], ["Pu", "2d", 0.5, 0, 0.5], ["Br", "4e", 0.1732, 0.0299, 0.2694], ["Br", "4e", 0.2578, 0.6784, 0.0456], ["Br", "4e", 0.3805, 0.2232, 0.052]], "relaxed_in": "r²SCAN+U (U = 1 eV on Pu)", "starting_structure": "a calculated one from the Alexandria database"}, "values": {"magnetic_order": "ferromagnetic", "kind_of_order_is_decided_in_this_method": false, "net_moment_μB_per_formula_unit": 5.0, "magnetisation_T": 0.13, "site_moments_μB": {"Pu": 4.81}, "with_spin_orbit": {"sizes_of_spin_moments_μB": {"Pu": 4.64}, "net_spin_moment_μB_per_formula_unit": 4.86}, "without_it_on_the_same_k_points": {"sizes_of_spin_moments_μB": {"Pu": 4.81}, "net_spin_moment_μB_per_formula_unit": 5.0}, "list_of_orders": [{"order": "spins opposed in all of the Pu–Pu pairs at 8.23 Å and all at 8.46 Å", "energy_meV_per_magnetic_atom": -0.2}, {"order": "spins opposed in all of the Pu–Pu pairs at 8.23 Å and half at 8.46 Å", "energy_meV_per_magnetic_atom": -0.2}, {"order": "spins opposed in none of the Pu–Pu pairs at 8.23 Å and half at 8.46 Å", "energy_meV_per_magnetic_atom": -0.2}, {"order": "spins opposed in all of the Pu–Pu pairs at 8.23 Å and none at 8.46 Å", "energy_meV_per_magnetic_atom": -0.2}, {"order": "parallel spins", "energy_meV_per_magnetic_atom": 0}]}, "ground_state": {"method": "r²SCAN+U", "program": "dft", "energy_above_hull_meV_per_atom": 9}, "notes_on_the_results": {"notes": ["By their coarse meshes of k-points, the list's energies can be several meV off.", "The magnetic order is undecided, since the lowest states are too close to rank with confidence. One of them has opposed spins and no net moment, and the values are for another. The spins lie 8.2 Å or more apart and hardly couple, so they would be paramagnetic at all but the lowest temperatures.", "This is the lowest state found from six collinear starts. The list's distances and energies, per Pu, are from rougher runs with fewer k-points, on the structure relaxed from parallel spins. With the full k-points, and relaxed only where that promised a gain, the best other state lies within 0.1 meV per Pu of it. The list leaves out further states, from +0.1 up.", "The electrons with a U may settle in several states, and this is the lowest that a search found in this cell."]}}